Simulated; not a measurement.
{"formula": "CoN", "space_group": "F-43m", "property": "surface energy and work function", "of": {"face": "(1 1 1)", "terminations": ["Co, with N at 0.61 Å beneath it as cut", "N, with Co at 0.61 Å beneath it as cut"]}, "method": {"name": "r²SCAN on a slab", "program": "dft", "known_error": "In our r²SCAN tests on four faces of Fe and Ni, work functions were 0.25 to 1.0 eV too low, and Fe's mean surface energy matched measurement; other magnets' are untested."}, "notes": ["The slab was started in the crystal's magnetic order, and no other was tried at the face.", "The surface stress is rough: in our test on one face of a metal, it went from 0.8 to 1.9 N/m with the mesh and the thickness.", "The moments are sizes, for each element's outermost atoms, however deep those lie. Each is within a sphere whose radius is about 0.4 of its atom's shortest bond, so a change in that bond at the face changes the value by that alone.", "The cut breaks 12.8 Co–N (1.84 Å) bonds per nm², for the two new faces together.", "The slab's two sides differ, so its energy and stress are their means, and any pair of numbers is in the order of the terminations.", "The slab is bare and stoichiometric. A learned potential (PET-OMat) chose its cut and starting positions, from which r²SCAN relaxed it, with its middle held. A reconstruction may have been missed, and no other thickness was tried.", "The remaining notes are on the crystal's structure and ground state.", "r²SCAN can give a metal moments that are too large, or that the real one lacks, and can choose the wrong order.", "r²SCAN puts the magnetic metals Cr, Fe and Co too low in energy beside many of their compounds, so this crystal's energy above the hull may be too high."], "caution": "The crystal's structure or ground state is in some doubt; see the notes after the results.", "values": {"mean_surface_energy_J_per_m2": 1.4, "work_function_eV": [4.46, 5.78], "mean_tensile_surface_stress_averaged_over_directions_N_per_m": 3.1, "outer_atoms_move_out_from_slab_middle_A": [{"Co": -0.09}, {"N": -0.1}], "moment_within_spheres_of_topmost_atoms_μB": [{"Co": 0.99}, {"Co": 0.68}], "their_moment_within_spheres_in_the_crystal_μB": [{"Co": 1.12}, {"Co": 1.12}]}, "structure": {"cell": {"a": 4.252}, "sites": [["Co", "4a", 0, 0, 0], ["N", "4c", 0.25, 0.25, 0.25]], "relaxed_in": "r²SCAN", "starting_structure": "a calculated one from the Materials Project", "slab": {"atoms": 20, "thickness_A": 12.3, "surface_cell": {"a": 2.98, "b": 5.26, "gamma": 90.0}}}, "ground_state": {"method": "r²SCAN", "program": "dft", "energy_above_hull_meV_per_atom": 119, "magnetic_order": "antiferromagnetic"}, "notes_on_the_results": {"notes": ["The remaining notes are on the crystal's structure and ground state.", "In its magnetic order, a distortion strains the crystal by up to 1.9%, which is averaged out in the structure that is given."]}, "run_times": {"this_property": ["The learned potential PET-OMat, screening and relaxations of candidate slabs, 3 runs (at most 96 atoms): from 43 s (1 face) to 99 s (7 faces) on 16 vCPUs, summing to 3.4 min.", "r²SCAN relaxation in a fixed cell, 5 runs (spin-polarised, cell with vacuum): from 2.3 min (20 atoms, 91 k-points, 5 steps) to 23 min (44 atoms, 39 k-points, 6 steps) on 16 vCPUs (AMD EPYC), summing to 52 min.", "r²SCAN single point, 6 runs (spin-polarised): from 77 s (8 atoms, 2,926 k-points) to 24 min (44 atoms, 95 k-points, cell with vacuum) on 16 vCPUs (AMD EPYC), summing to 56 min.", "r²SCAN single point, 3 runs (4 atoms, spin-polarised): from 80 s (5,434 k-points) to 4.3 min (6,365 k-points) on 4 vCPUs (AMD EPYC), summing to 8.0 min.", "Together these used 30 vCPU-hours.", "These runs were for 5 cuts of its faces together."]}}